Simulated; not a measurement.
{"formula": "TlSnAsTe3", "space_group": "P2_1/m", "property": "electric field gradients and quadrupole couplings", "method": {"name": "r²SCAN+rVV10", "program": "dft", "known_error": "In our tests on 74 crystals, 83 quadrupole couplings of various elements lay typically 10% from the measured ones, and within 25% four times in five, though small ones can be far off."}, "notes": ["The gradients are for atoms at rest. Vzz is the tensor's principal value of largest size. A coupling is the size of eQVzz/h, for the isotope's tabulated quadrupole moment Q (Stone, IAEA, INDC(NDS)-0833, 2021). A site's number counts its element's sites in the structure's order.", "Spin–orbit coupling is left out, which can move the gradients at and beside Tl, Sn and Te. In our tests it moved some heavy elements' by next to nothing, and Bi's in Bi₂Se₃ by over half.", "We haven't compared a gradient at Tl with measurement, so the known error doesn't cover it."], "caution": "Some of these results are doubtful; see the notes after them.", "structure": {"cell": {"a": 8.533, "b": 4.305, "c": 11.272, "beta": 105.37}, "sites": [["Tl", "2e", 0.2255, 0.25, 0.2913], ["Sn", "2e", 0.6253, 0.25, 0.149], ["As", "2e", 0.139, 0.25, 0.5645], ["Te", "2e", 0.0977, 0.25, 0.7846], ["Te", "2e", 0.6379, 0.25, 0.8837], ["Te", "2e", 0.6597, 0.25, 0.433]], "relaxed_in": "r²SCAN+rVV10", "starting_structure": "a calculated one from the Alexandria database"}, "values": {"sites": {"Tl": {"Vzz_1e21_V_per_m2": 8.36, "asymmetry": 0.59}, "Sn": {"Vzz_1e21_V_per_m2": 0.89, "asymmetry": 0.89}, "As": {"Vzz_1e21_V_per_m2": -14.2, "asymmetry": 0.28, "Vzz_axis": "at 56° to its shortest bond (to Te)", "isotope": "75As", "quadrupole_coupling_size_MHz": 107, "highest_NQR_line_MHz": 54.0}, "Te1": {"Vzz_1e21_V_per_m2": 43.8, "asymmetry": 0.3}, "Te2": {"Vzz_1e21_V_per_m2": 7.87, "asymmetry": 0.65}, "Te3": {"Vzz_1e21_V_per_m2": 41.0, "asymmetry": 0.99}}}, "ground_state": {"method": "r²SCAN+rVV10", "program": "dft", "energy_above_hull_meV_per_atom": 58, "magnetic_order": "none"}, "notes_on_the_results": {"notes": ["By Löwdin's projections, As's p orbital along the axis of Vzz holds 1.19 electrons, and the two across it 0.97 each on average. These counts move charge from anions to cations, so they compare only between sites with like neighbours, and to about 0.03 electron. In our tests such counts followed large changes of a gradient, but not always those of about 10%.", "At Tl, Sn, Te1, Te2 and Te3, a coarser mesh of k-points may change the gradient by up to a quarter, or by 0.04 × 10²¹ V/m² where it is small.", "Where the asymmetry is near 1, Vzz's sign and axis say little."]}, "run_times": {"this_property": ["r²SCAN+rVV10 single point with electric field gradients, 2 runs (12 atoms): 29 s (240 k-points) and 52 s (480 k-points) on 16 vCPUs (Intel Xeon).", "r²SCAN+rVV10 single point (12 atoms, 240 k-points): 36 s on 16 vCPUs (Intel Xeon).", "Together these used 31 vCPU-minutes."]}}